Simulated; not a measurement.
{"formula": "YVRh2Sb2", "space_group": "Pmn2_1", "property": "Mössbauer parameters", "of": {"nucleus": "121Sb"}, "method": {"name": "r²SCAN", "program": "dft", "known_error": "In our tests its isomer shifts missed 16 measured ones by 0.5 mm/s on average, and its quadrupole couplings missed 83 measured ones of various elements, three of them Sb's, by 10% in the median."}, "notes": ["The parameters are for atoms at rest. Velocities are for the γ ray of 37.13 keV. The coupling is eQVzz, for the ground level's tabulated quadrupole moment Q of −543 mb (Stone, IAEA, INDC(NDS)-0833, 2021). A site's number counts its element's sites in the structure's order.", "The isomer shift is against InSb, from the density at the nucleus by a straight line that is fitted to the measured shifts of 16 sites. In our tests that line put InSb itself at +0.47 mm/s, and not at zero. How well it ranks similar crystals hasn't been tested.", "Spin–orbit coupling is left out, which can move the gradients at and beside Sb. In our tests it moved some heavy elements' by next to nothing, and Bi's in Bi₂Se₃ by over half.", "Where the asymmetry is near 1, the signs and Vzz's axis say little."], "caution": "The crystal's structure or ground state is in some doubt; see the notes after the results.", "structure": {"cell": {"a": 4.444, "b": 8.84, "c": 6.272}, "sites": [["Y", "2a", 0, 0.1236, 0], ["V", "2a", 0, 0.6173, 0.0228], ["Rh", "2a", 0, 0.3943, 0.2793], ["Rh", "2a", 0, 0.8377, 0.2289], ["Sb", "2a", 0, 0.1336, 0.4953], ["Sb", "2a", 0, 0.6213, 0.5372]], "relaxed_in": "r²SCAN", "starting_structure": "a calculated one from the Open Quantum Materials Database"}, "values": {"sites": {"Sb1": {"isomer_shift_mm_per_s": 2.01, "quadrupole_coupling_mm_per_s": 3.19, "Vzz_1e21_V_per_m2": -7.28, "asymmetry": 0.96, "Vzz_axis": "at 48° to its shortest bond (to Rh)"}, "Sb2": {"isomer_shift_mm_per_s": 2.28, "quadrupole_coupling_mm_per_s": -1.9, "Vzz_1e21_V_per_m2": 4.33, "asymmetry": 0.81, "Vzz_axis": "along c"}}, "mean_isomer_shift_mm_per_s": 2.14}, "ground_state": {"method": "r²SCAN", "program": "dft", "energy_above_hull_meV_per_atom": 0, "magnetic_order": "none"}, "notes_on_the_results": {"notes": ["By Löwdin's projections, Sb1's valence shell holds 1.51 s and 3.72 p electrons, of which the p orbital along the axis of Vzz holds 1.26 electrons, and the two across it 1.23 each on average; Sb2's valence shell holds 1.53 s and 3.65 p electrons, of which the p orbital along the axis of Vzz holds 1.20 electrons, and the two across it 1.22 each on average. These counts move charge from anions to cations, so they compare only between sites with like neighbours, and to about 0.03 electron. In our tests an imbalance of under 0.2 electron followed the gradient poorly. In a few test crystals an s electron was worth about −19 mm/s of shift, and a p electron +1.", "The remaining notes are on the crystal's structure and ground state.", "In r²SCAN, a gap as narrow as this crystal's is often half the real one, or less."]}, "run_times": {"this_property": ["r²SCAN single point with electric field gradients (12 atoms, 144 k-points): 40 s on 4 vCPUs (Intel Xeon).", "r²SCAN single point (12 atoms, 144 k-points): 44 s on 4 vCPUs (Intel Xeon).", "Together these used 5.6 vCPU-minutes."]}}